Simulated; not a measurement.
{"formula": "La6FeAs2", "space_group": "P-62m", "property": "altermagnetism and spin splitting", "method": {"name": "r²SCAN+rVV10", "program": "dft", "known_error": "Its classing of a given order agreed with a second analysis for all 137 antiferromagnets in our tests, so it is as sure as the calculated order and structure."}, "notes": ["The remaining notes are on the crystal's structure and ground state.", "r²SCAN puts the magnetic metals Cr, Fe and Co too low in energy beside many of their compounds, so one that has been made can seem unstable, most of all where that element is among its competing phases.", "r²SCAN+rVV10 can give a metal moments that are too large, or that the real one lacks, and can choose the wrong order."], "caution": "The crystal's structure or ground state is in some doubt; see the notes after the results.", "structure": {"cell": {"a": 8.043, "c": 4.452}, "sites": [["La", "3f", 0.436, 0, 0], ["La", "3g", 0.7664, 0, 0.5], ["Fe", "1a", 0, 0, 0], ["As", "2d", "1/3", "2/3", 0.5]], "relaxed_in": "r²SCAN+rVV10", "starting_structure": "a calculated one from the Alexandria database"}, "values": {"is_altermagnet": false, "largest_spin_moment_within_a_sphere_μB": 2.62}, "ground_state": {"method": "r²SCAN+rVV10", "program": "dft", "energy_above_hull_meV_per_atom": 93, "magnetic_order": "antiferromagnetic"}, "notes_on_the_results": {"notes": ["In the calculated order, spins are opposed in all of the Fe–Fe pairs at 4.45 Å. The real crystal's pattern can be another.", "It isn't an altermagnet, since a translation takes one spin's atoms to the other's, which makes the two spins' bands the same at every k-point. None of the orders that were searched is one.", "The remaining notes are on the crystal's structure and ground state.", "In its magnetic order, a distortion shifts atoms by up to 0.01 Å, which is averaged out in the structure that is given."]}}